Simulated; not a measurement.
{"formula": "C18H10BF2N3", "space_group": "P-1", "property": "effective masses", "method": {"name": "r²SCAN+rVV10 without spin–orbit coupling or phonons, as the bare bands' conductivity masses, averaged over each edge's carriers at 300 K", "program": "The DFT code and BoltzTraP2 26.3.1"}, "notes": ["A carrier's mass is the harmonic mean over directions.", "The distance to the next band is the least at one k-point, among the states within 0.1 eV of the edge.", "Coordinates of k are in the reciprocal axes of the conventional cell."], "caution": "The crystal's structure or ground state is in some doubt; see the notes after the results.", "values": {"electron_mass_mₑ": 3.1, "electron_masses_by_direction_mₑ": {"at 15° from [11−1]": 1.7, "at 25° from the normal to the bc plane": 4.5, "at 21° from [011]": 6.2}, "electron_density_of_states_mass_mₑ": 2.9, "effective_density_of_conduction_states_at_300_K_per_cm3": 1.2e+20, "conduction_bottom_at": "zone-boundary point k = (0.5, 0.5, 0.5)", "distance_to_the_next_conduction_band_eV": 0.41, "hole_mass_mₑ": 3.3, "hole_masses_by_direction_mₑ": {"at 6° from [01−1]": 1.4, "at 15° from a": 6.8, "at 19° from [1−1−1]": 28}, "hole_density_of_states_mass_mₑ": 5.6, "effective_density_of_valence_states_at_300_K_per_cm3": 3.3e+20, "valence_top_at": "near k = (0.55, 0.3, 0.35)", "distance_to_the_next_valence_band_eV": 0.04}, "structure": {"cell": {"a": 7.17, "b": 9.019, "c": 11.394, "alpha": 80.47, "beta": 71.76, "gamma": 68.66}, "sites": [["C", "2i", 0.1956, 0.3342, 0.0383], ["C", "2i", 0.2107, 0.2753, 0.9295], ["C", "2i", 0.2064, 0.2389, 0.1489], ["C", "2i", 0.2359, 0.6244, 0.6271], ["C", "2i", 0.236, 0.4979, 0.5707], ["C", "2i", 0.2287, 0.08, 0.1479], ["C", "2i", 0.237, 0.113, 0.9253], ["C", "2i", 0.2437, 0.7637, 0.5583], ["C", "2i", 0.2415, 0.0234, 0.0373], ["C", "2i", 0.2469, 0.5172, 0.4472], ["C", "2i", 0.2464, 0.9416, 0.2358], ["C", "2i", 0.2511, 0.7797, 0.4326], ["C", "2i", 0.2495, 0.9255, 0.3592], ["C", "2i", 0.2545, 0.0521, 0.4142], ["C", "2i", 0.2651, 0.0279, 0.8232], ["C", "2i", 0.2661, 0.8611, 0.0541], ["C", "2i", 0.2965, 0.8662, 0.8398], ["C", "2i", 0.296, 0.7784, 0.9551], ["H", "2i", 0.1783, 0.4584, 0.039], ["H", "2i", 0.2036, 0.3544, 0.8472], ["H", "2i", 0.1999, 0.2914, 0.2296], ["H", "2i", 0.2275, 0.3866, 0.6204], ["H", "2i", 0.2308, 0.6124, 0.7241], ["H", "2i", 0.2424, 0.8644, 0.599], ["H", "2i", 0.2511, 0.4226, 0.3982], ["H", "2i", 0.2658, 0.0886, 0.7325], ["H", "2i", 0.3288, 0.8003, 0.7606], ["H", "2i", 0.3254, 0.6514, 0.9613], ["B", "2i", 0.2783, 0.6488, 0.2376], ["N", "2i", 0.2549, 0.6537, 0.3792], ["N", "2i", 0.2608, 0.1535, 0.4623], ["N", "2i", 0.2638, 0.8146, 0.1779], ["F", "2i", 0.1201, 0.6021, 0.2261], ["F", "2i", 0.4701, 0.5352, 0.1867]], "relaxed_in": "r²SCAN+rVV10", "starting_structure": "a measured one from the Crystallography Open Database"}, "ground_state": {"method": "r²SCAN+rVV10", "program": "dft", "energy_above_hull_meV_per_atom": 219, "magnetic_order": "none"}, "notes_on_the_results": {"notes": ["The valence band comes within 0.02 eV of its top at the zone-boundary point k = (0.5, 0.5, 0.5) too.", "The remaining notes are on the crystal's structure and ground state.", "Its volume ends 6% smaller than in the measured structure from which it began. The calculation leaves out thermal and zero-point expansion.", "In our tests on crystals of molecules, so narrow a gap in r²SCAN+rVV10 was typically 25 to 40% narrower than HSE06's, which may itself be too narrow."], "on_the_method": {"known_error": "We have no test on crystals of molecules or on bands as narrow as its electrons' and holes', whose masses depend strongly on the functional, and whose real carriers often hop as small polarons."}}, "run_times": {"this_property": ["r²SCAN+rVV10 single point with band energies, 6 runs (68 atoms, 18 k-points): from 16 s (bands at 1 k-point) to 1.9 min (bands at 320 k-points) on 16 vCPUs, summing to 6.8 min.", "BoltzTraP2, band interpolation and Boltzmann transport (68 atoms, 4 bands, 558 irreducible k-points): 4 s on 4 vCPUs (AMD EPYC).", "Together these used 1.8 vCPU-hours."]}}